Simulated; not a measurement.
{"formula": "Ba2Ag4Sb3As", "space_group": "P-4m2", "property": "Bader charges", "method": {"name": "r²SCAN+rVV10, with Bader's analysis of the density", "program": "our DFT code", "known_error": "In our tests on over 100 crystals, our DFT code's and VASP's mean charges of an element differed by 0.01 e in the median, and by about 0.3 e at most, in perchlorates, where our DFT code's match a calculation with all the electrons."}, "notes": ["Sites are numbered by element in the order of the structure's list, and are given only where an element's atoms differ by 0.05 e or more.", "A Bader charge is not an oxidation state: in a salt it's usually smaller, and in an alloy it also counts how the atoms share the space.", "Our own script averages the atoms' charges, and gives any maximum of the density on a bond between two like atoms of a non-metal or metalloid to those atoms.", "Electrons between the atoms, as in an electride, count as an atom's unless the density has a maximum there.", "The values leave out spin–orbit coupling."], "values": {"mean_charges_e": {"Ba": 1.32, "Ag": -0.2, "Sb": -0.44, "As": -0.54}, "charges_of_unlike_sites_e": {"Ag1": -0.16, "Ag2": -0.16, "Ag3": -0.24, "Sb1": -0.2, "Sb2": -0.56}, "mean_basin_volumes_Å3": {"Ba": 27.3, "Ag": 22.0, "Sb": 30.2, "As": 25.7}}, "structure": {"cell": {"a": 4.792, "c": 11.281}, "sites": [["Ba", "2g", 0, 0.5, 0.2531], ["Ag", "1a", 0, 0, 0], ["Ag", "1b", 0.5, 0.5, 0], ["Ag", "2g", 0, 0.5, 0.6225], ["Sb", "1c", 0.5, 0.5, 0.5], ["Sb", "2g", 0, 0.5, 0.8652], ["As", "1d", 0, 0, 0.5]], "relaxed_in": "r²SCAN+rVV10", "starting_structure": "a calculated one from the Alexandria database"}, "ground_state": {"method": "r²SCAN+rVV10", "program": "our DFT code", "energy_above_hull_meV_per_atom": 23, "magnetic_order": "none"}, "run_times": {"this_property": ["Our DFT code, r²SCAN+rVV10 single point with Bader charges (10 atoms, 384 k-points): 97 s on 4 vCPUs (Intel Xeon)."]}}